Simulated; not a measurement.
{"step": "CH3CH2CH2* → CH3CHCH2* + H*", "face": "Al₃Ta(110)", "about": "Part of a network of reactions for the thermal atomic layer deposition of Al3Ta on itself. The slab was cut from the crystal at rev-vdW-DF2's lattice (a = 3.846, c = 8.550 Å), and is 8.1 Å thick, with its lowest 57% of atoms held and Al outermost. In rev-vdW-DF2 it had the lowest surface energy of 23 endings of 9 low-index faces that aren't polar, each in its smallest cell, at chemical potentials midway between those of the film's equilibria with its two neighbouring solids. In rev-vdW-DF2's tests of this slab with Cl, CO and an adatom, a finer k-mesh than the energies' moved an energy of adsorption by up to 0.01 eV (0.7%), a wider cell (where the site was the same) by 0.01 eV (0.6%), and more held layers by 0.04 eV (2.3%), where the percentages are of those energies' mean size.", "method": "Plane-wave PAW DFT in our DFT code. rev-vdW-DF2 made the structures and vibrations, from starts that learned potentials proposed, and r²SCAN+rVV10, optB88-vdW and RPBE are single points on those structures. optB88-vdW is close kin to rev-vdW-DF2, so their agreement shows little, and RPBE has no dispersion, so it binds large fragments too weakly. A star marks what is adsorbed. Each fragment is alone in its cell on a clean face, where a film that grows is crowded and rough. Energies are electronic, with no zero-point energy unless they say so. The slab is Al66Ta18, with its lowest 48 atoms held, in a cell of 1.40 nm² by 25 Å, with a dipole correction. Its k-mesh is 2×2 shifted for structures and 3×3 for energies, which are extrapolated from a Gaussian smearing of 0.2 eV. Each energy had a search for lower electronic states. rev-vdW-DF2's also tested for a magnet, and the other methods have spin only where it found one. Wavenumbers are with the slab held still, so by the reduced mass the stretch of a bond to one of its atoms is too low, by up to about half where that atom is much the lighter. Reactants and products are each at their lowest found, and apart, from runs that aren't among those timed here. Atoms count as bonded within 1.22 times the sum of their covalent radii plus 0.1 Å, and hollows of different stacking aren't told apart.", "search": "The learned potential PET-MAD began 18 scans and 40 guesses with the bonds half made, and refined the lowest, which it also tried at 24 other places. Another learned potential climbed from 32 copies of the lowest tops. DFT tried 4 of the lowest paths, and a lower one may exist. Moves between sites and conformers are taken to be faster than the step. One calculator jumped between all these structures, which is the likely cause of any warning on its trajectory's energy.", "known_errors": ["Against 15 barriers of small molecules on Ru, Rh, Ir and NiAl, derived from measurements (three are those of functionals that match molecular beams, one of them RPBE), the mean absolute error was 0.41 eV (46% of the mean size) in rev-vdW-DF2, 0.50 (55%) in r²SCAN+rVV10, 0.35 (39%) in optB88-vdW and 0.16 (18%) in RPBE. On average rev-vdW-DF2 put the 7 from the gas 0.56 eV (77%) too low, the 5 splittings on the surface 0.29 eV (31%) too low and the 3 recombinations 0.28 eV (22%) too high. In rev-vdW-DF2, 29 differences between them of over 0.2 eV (0.87 on average) were 58% off, and 86% had the right sign. So rev-vdW-DF2 missed our pass mark (0.2 eV and 25%, with differences under 50% off and 85% right in sign). RPBE met it. Trends between faces are barely tested. No measured case had a halogen, a precursor or a large ligand, or was on Mo or a silicide.", "A random 162 steps were searched again on PET-MAD alone, about three times as hard and from another seed. In rev-vdW-DF2 its top was over 0.1 eV lower (about 14% of a typical barrier) in 24, and that much higher in 11. Only 10 of the lower ones were converged saddles that lead to the products, and those were at most 0.5 eV lower.", "As a test of the program alone, VASP made r²SCAN+rVV10 single points on the same structures for 1099 steps of smaller fragments without spin. Its barriers differed from our DFT code's by a mean 0.004 eV (0.6% of their mean size), and by at most 0.03."], "outcome": "The top is a saddle that was converged on DFT's forces, with a negative curvature along its mode. DFT relaxations from its two sides gave the structures before and after it. Those could stop at 0.05 eV/Å, so either may be a shelf and no true minimum.", "top_above_the_reactants_eV": {"rev-vdW-DF2": 1.08, "r²SCAN+rVV10": 1.15, "optB88-vdW": 1.08, "RPBE": 1.12, "range": "0.07 eV, 6% of their mean size (0.07 eV without RPBE)"}, "reaction_energy_eV": {"rev-vdW-DF2": 0.79, "r²SCAN+rVV10": 0.9, "optB88-vdW": 0.77, "RPBE": 0.89, "range": "0.13 eV, 16% of their mean size (0.13 eV without RPBE)", "signs": "agree"}, "rates": {"about": "By transition-state theory, at kT/h over the highest in free energy of the top and the two sides, with no tunnelling, diffusion or count of equivalent paths. Where two fragments meet, a constant is per site, and is to be multiplied by both coverages. The adsorbate's atoms vibrate harmonically on a rigid slab, with imaginary modes and those under 50 cm⁻¹ raised to that, which understates the entropy of what is loosely bound.", "°C": [200, 300, 400], "forward": {"rev-vdW-DF2_zero_point_change_to_the_top_eV": -0.16, "rev-vdW-DF2_prefactor_over_the_top_at_300_°C_per_s": "6.3e+12", "log10_rate_constant_per_s": {"rev-vdW-DF2": [2.9, 4.7, 6.0], "r²SCAN+rVV10": [2.1, 4.1, 5.4], "optB88-vdW": [2.9, 4.7, 6.0], "RPBE": [2.4, 4.3, 5.6], "range": [0.8, 0.6, 0.6], "range_without_RPBE": [0.8, 0.6, 0.6]}}, "backward": {"rev-vdW-DF2_zero_point_change_to_the_top_eV": 0.01, "rev-vdW-DF2_prefactor_over_the_top_at_300_°C_per_s": "3.6e+13", "log10_rate_constant_per_s": {"rev-vdW-DF2": [10.3, 10.9, 11.4], "r²SCAN+rVV10": [10.7, 11.2, 11.6], "optB88-vdW": [10.1, 10.7, 11.2], "RPBE": [10.9, 11.4, 11.8], "range": [0.8, 0.7, 0.6], "range_without_RPBE": [0.6, 0.5, 0.4]}}}, "in_rev-vdW-DF2": {"apart": {"CH3CH2CH2*": "C to 1 Al", "CH3CHCH2*": "C to 1 Al (×2)", "H*": "H to 2 Al"}, "along_the_path": {"before": {"eV_against_the_top_on_the_structures_mesh": -1.05, "parting_C4–H6_Å": 1.12, "bonded": "C to 1 Al"}, "top": {"eV_against_the_top_on_the_structures_mesh": 0.0, "parting_C4–H6_Å": 1.98, "bonded": "C to 1 Al; H to 1 Al"}, "after": {"eV_against_the_top_on_the_structures_mesh": -0.07, "parting_C4–H6_Å": 2.72, "bonded": "H to 1 Al"}}, "at_the_top": {"bonds_to_the_slab_Å": {"C1–Al(s)": [2.29], "H6–Al(s)": [1.64]}, "own_bonds_Å": {"C1–C4": 1.39, "C4–C7": 1.49}, "bader_charge_e": -0.83, "bader_charges_e": {"C1": -0.38, "C4": 0.0, "C7": 0.02}, "work_function_eV": {"clean": 4.01, "with_it": 3.79}, "largest_move_of_a_slab_atom_Å": 0.18, "wavenumbers_cm-1": "260i 51 73 107 127 174 322 370 414 586 667 803 878 930 948 996 1152 1236 1338 1377 1414 1429 1480 1624 2894 2943 2987 3029 3075 3093", "structure_Å": "C1 0.00 0.00 2.43; H2 0.53 0.95 2.55; H3 0.63 -0.90 2.35; C4 -1.24 -0.14 3.04; H5 -1.71 0.74 3.47; H6 -2.73 0.21 1.80; C7 -1.81 -1.48 3.35; H8 -2.87 -1.43 3.64; H9 -1.24 -1.95 4.17; H10 -1.72 -2.15 2.47; Al(s) -0.23 0.15 0.16; Al(s) -3.00 0.19 0.17"}}, "run_times": ["a search for a fragment's poses with the learned potential PET-MAD (94 atoms): 653 s on 16 vCPUs (Intel Xeon).", "a search for a step's saddles with the learned potential PET-MAD (94 atoms): 1,029 s on 16 vCPUs (AMD EPYC).", "rev-vdW-DF2 search for a saddle and its ends in our DFT code, with the learned potential PET-MAD choosing the steps, 2 runs (94 atoms): 446 to 727 s each on 16 vCPUs (AMD EPYC).", "rev-vdW-DF2 relaxation of a slab in our DFT code (84 atoms): 35 s on 16 vCPUs (AMD EPYC).", "rev-vdW-DF2 single point on a slab in our DFT code, with a search for lower electronic states, 3 runs (84 to 94 atoms): 18 to 611 s each on 16 vCPUs (AMD EPYC, Intel Xeon).", "r²SCAN+rVV10 single point on a slab in our DFT code, with a search for lower electronic states, 2 runs (84 to 94 atoms): 126 to 435 s each on 16 vCPUs (AMD EPYC, Intel Xeon).", "optB88-vdW single point on a slab in our DFT code, with a search for lower electronic states, 2 runs (84 to 94 atoms): 29 to 52 s each on 16 vCPUs (AMD EPYC).", "RPBE single point on a slab in our DFT code, with a search for lower electronic states, 2 runs (84 to 94 atoms): 28 to 133 s each on 16 vCPUs (AMD EPYC, Intel Xeon).", "searches for saddles and their ends with a learned potential, and not DFT (94 atoms): 21 s on one shared H100.", "rev-vdW-DF2 force constants of an adsorbate by finite differences in our DFT code, 2 runs (94 atoms): 912 to 1,312 s each on 16 vCPUs (Intel Xeon)."]}